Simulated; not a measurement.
{"formula": "MoAl12", "space_group": "Im-3", "property": "core-level binding energy in X-ray photoemission", "of": {"line": "Al 2p3/2"}, "method": {"name": "HSE06 without the valence electrons' spin–orbit coupling, with a core electron lifted to the Fermi level on one atom in a supercell of 52 atoms, and the valence electrons relaxed (ΔSCF)", "program": "dft", "known_error": "In our tests without moments, this calculation in HSE06 missed 25 measured lines of B to Ti by 0.45 eV on average, mostly on the low side."}, "notes": ["The energies are the calculation's own, with no measured line to set their scale. In the supercell, the DFT code's search for a lower state of the electrons was off. Satellites, vibrations and surfaces are left out."], "values": {"binding_energy_from_the_fermi_level_eV": 72.41, "counted_from": "the Fermi level"}, "structure": {"cell": {"a": 7.536}, "sites": [["Mo", "2a", 0, 0, 0], ["Al", "24g", 0, 0.1868, 0.3073]], "relaxed_in": "r²SCAN", "starting_structure": "a calculated one from the Materials Project"}, "ground_state": {"method": "r²SCAN", "program": "dft", "energy_above_hull_meV_per_atom": 15, "magnetic_order": "none"}, "notes_on_the_results": {"notes": ["The same calculation in plain r²SCAN gives 73.95 eV. Part of that difference is the core's own, and alike in all of the element's crystals."]}, "run_times": {"this_property": ["HSE06 single point (13 atoms, 108 k-points): 33 s on 16 vCPUs (AMD EPYC).", "HSE06 ΔSCF core-level binding energy from a ground state and a spin-polarised core-hole run (52 atoms, 3×3×3 k-mesh): 14 min on 32 vCPUs (Intel Xeon).", "r²SCAN single point (13 atoms, 108 k-points): 5 s on 4 vCPUs (AMD EPYC).", "r²SCAN ΔSCF core-level binding energy from a ground state and a spin-polarised core-hole run (52 atoms, 3×3×3 k-mesh): 85 s on 16 vCPUs (AMD EPYC).", "Together these used 8.0 vCPU-hours."]}}